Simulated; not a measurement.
{"formula": "AlN", "space_group": "P6_3mc", "property": "relaxed structure and ground state", "method": {"name": "PBEsol", "program": "dft", "in_general": "The crystal is relaxed with density functional theory in a plane-wave PAW code, using PBEsol, a GGA functional, with spin. DFT starts from a learned potential's guess (PET-MAD or PET-OMat) where that lies near the starting structure, and from the starting structure too where the guess goes far. A few collinear magnetic orders are tried wherever a moment survives, and the relaxation keeps the starting symmetry unless such an order lowers it. All this is at 0 K, for perfectly ordered crystals, without zero-point energy, spin–orbit coupling, a Hubbard U or long-range dispersion forces."}, "structure": {"cell": {"a": 3.114, "c": 4.984}, "sites": [["Al", "2b", "1/3", "2/3", 0], ["N", "2b", "1/3", "2/3", 0.382]], "relaxed_in": "PBEsol", "starting_structure": "a measured one from the Crystallography Open Database", "before_relaxation": {"space_group": "P6_3mc", "cell": {"a": 3.111, "c": 4.978}, "sites": [["Al", "2b", "1/3", "2/3", 0], ["N", "2b", "1/3", "2/3", 0.385]]}}, "values": {"volume_Å3_per_atom": 10.46, "density_g_per_cm3": 3.25, "formation_energy_eV_per_atom": -1.469, "band_gap_eV": 4.1, "least_direct_gap_eV": 4.1, "magnetic_order": "none"}, "measured": ["Measured at an unlisted temperature: a = 3.111 Å and c = 4.978 Å (Wyckoff, Crystal Structures, volume 1, 1963; COD 9008860). The relaxed volume is 0.3% larger. In the measured cell, the relaxed fractional coordinates put every atom within 0.01 Å of its measured place."], "notes_on_the_results": {"notes": ["Relaxed AlN: space group P6_3mc, 4 atoms in the primitive cell, 10.46 Å³ per atom, 3.25 g/cm³", "Neighbours: Al has 4 N (3 at 1.89 and 1 at 1.90 Å) [AlN₄ tetrahedron]. N has 4 Al (3 at 1.89 and 1 at 1.90 Å). The shortest Al–Al distance is 3.07 Å.", "Formation energy: −1.469 eV per atom, from fcc Al (space group Fm-3m) and N₂ molecules.", "Magnetism: no moments survive from a start with parallel spins.", "Band gap (PBEsol): 4.10 eV, direct, at Γ."]}, "run_times": {"this_calculation": ["PBEsol single point, 2 runs (4 atoms): 1 s (1,152 k-points) and 5 s (320 k-points, spin-polarised) on 4 vCPUs (Intel Xeon).", "PBEsol relaxation (4 atoms, 320 k-points, 4 steps): 4 s on 4 vCPUs (Intel Xeon).", "PBEsol single point with band energies, 2 runs (4 atoms, 320 k-points): 1 s (bands at 3 k-points) and 3 s (bands at 129 k-points) on 4 vCPUs (Intel Xeon).", "Together these used 56 vCPU-seconds."]}}